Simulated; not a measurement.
{"formula": "TlNbOBr4", "space_group": "C2", "property": "effective masses", "method": {"name": "r²SCAN+rVV10 without spin–orbit coupling or phonons, as the bare bands' conductivity masses, averaged over each edge's carriers at 300 K", "program": "The DFT code and BoltzTraP2 26.3.1", "known_error": "In our tests against HSE06 with spin–orbit coupling, r²SCAN's mean masses were 8% off for the electrons of 12 semiconductors and 13% off for the holes of nine, which were mostly too light."}, "notes": ["The layers lie in the bc plane.", "A carrier's mass is the harmonic mean over directions.", "The distance to the next band is the least at one k-point, among the states within 0.1 eV of the edge.", "Spin–orbit coupling on its heavy atoms can change the masses markedly.", "Values are capped at 50 mₑ. A heavier mass is only rough, and the interpolation's noise can make it far too light.", "Coordinates of k are in the reciprocal axes of the conventional cell.", "The remaining notes are on the crystal's structure and ground state.", "The gap of a halide in r²SCAN+rVV10 is typically 25 to 35% too narrow, by our tests."], "structure": {"cell": {"a": 13.062, "b": 3.97, "c": 7.656, "beta": 107.62}, "sites": [["Tl", "2a", 0, 0, 0], ["Nb", "2b", 0, 0.5547, 0.5], ["O", "2b", 0, 0.9997, 0.5], ["Br", "4c", 0.1421, 0.4896, 0.3358], ["Br", "4c", 0.1467, 0.4902, 0.8084]], "relaxed_in": "r²SCAN+rVV10", "starting_structure": "a calculated one from the Materials Project"}, "values": {"electron_mass_mₑ": 1.0, "electron_masses_by_direction_mₑ": {"along c": 0.46, "along b": 1.4, "normal to the bc plane": "over 50"}, "electron_mass_within_layers_mₑ": 0.7, "electron_density_of_states_mass_mₑ": 2.9, "effective_density_of_conduction_states_at_300_K_per_cm3": 1.3e+20, "conduction_bottom_at": "zone-boundary point k = (0.5, 0.5, 0)", "distance_to_the_next_conduction_band_eV": 2.04, "hole_mass_mₑ": 0.69, "hole_masses_by_direction_mₑ": {"at 4° from c": 0.32, "at 4° from the normal to the bc plane": 1.5, "along b": 1.8}, "hole_mass_within_layers_mₑ": 0.55, "hole_density_of_states_mass_mₑ": 0.87, "effective_density_of_valence_states_at_300_K_per_cm3": 2e+19, "valence_top_at": "zone-boundary point k = (0, 0, 0.5)", "distance_to_the_next_valence_band_eV": 0.63}, "ground_state": {"method": "r²SCAN+rVV10", "program": "dft", "energy_above_hull_meV_per_atom": 0, "magnetic_order": "none"}, "notes_on_the_results": {"notes": ["Electrons, whose edge lies at the zone-boundary point k = (0.5, 0.5, 0): 0.46 mₑ along c, 1.41 along b and 82 normal to the bc plane, with a harmonic mean of 1.04. Within the layers the mass runs from 0.46 mₑ along c to 1.41 along b, with a harmonic mean of 0.70. Their density-of-states mass, with all bands and valleys, is 2.95 mₑ. At the edge's own wavevector, the next band lies 2.46 eV higher. Among the states within 0.1 eV of the edge, that vertical distance falls to about 2.04 eV."]}, "run_times": {"this_property": ["r²SCAN+rVV10 single point with band energies, 2 runs (7 atoms, 60 k-points): 8 s (bands at 1 k-point) and 13 s (bands at 86 k-points) on 4 vCPUs (AMD EPYC).", "r²SCAN+rVV10 single point with band energies, 4 runs (7 atoms, 60 k-points): from 9 s to 11 s (both of those: bands at 320 k-points) on 16 vCPUs (AMD EPYC), summing to 41 s.", "BoltzTraP2, band interpolation and Boltzmann transport (7 atoms, 2 bands, 603 irreducible k-points): 6 s on 4 vCPUs (AMD EPYC).", "Together these used 13 vCPU-minutes."]}}